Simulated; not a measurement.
{"formula": "TlCu2F8", "space_group": "I422", "property": "magnetic ordering temperature, exchange couplings and magnons", "method": {"name": "r²SCAN linear response, with a classical Monte Carlo", "program": "The DFT code and UppASD 6.0.2", "known_error": "Our tests had too few crystals with such spins to give its error, but a weak ferromagnet's temperature can be over ten times too high."}, "notes": ["These values belong to the calculated collinear order, which may well not be the real one, and another order would have others.", "The spins are turned slightly, with all the electrons free to relax, and the energy is mapped on E = −Σ J e·e over pairs of unit vectors, so a positive J favours parallel spins.", "The response is on a k-mesh of 600 points, with 122 empty bands and a smearing of 0.1 eV.", "The Curie–Weiss temperature is much rougher than an ordering temperature, and can have the wrong sign where couplings compete.", "The values leave out spin–orbit coupling.", "The remaining notes are on the crystal's structure and ground state.", "Without a U, r²SCAN can turn an insulating oxide or halide with moments into a metal.", "r²SCAN can give a metal moments that are too large, or that the real one lacks, and can choose the wrong order."], "caution": "Some of these results are doubtful; see the notes after them.", "structure": {"cell": {"a": 5.318, "c": 9.989}, "sites": [["Tl", "2a", 0, 0, 0], ["Cu", "4d", 0, 0.5, 0.25], ["F", "16k", 0.1641, 0.3156, 0.8756]], "relaxed_in": "r²SCAN", "starting_structure": "a calculated one from the Alexandria database"}, "values": {"curie_temperature_K": null}, "ground_state": {"method": "r²SCAN", "program": "dft", "energy_above_hull_meV_per_atom": 82, "magnetic_order": "ferromagnetic"}, "notes_on_the_results": {"notes": ["This response gave KCuF₃ over four times its measured temperature, so for a fluoride with spins on Cu none of the figures below is given as a value.", "An oxide or a halide without a gap is often a false metal, whose couplings can be far from the real crystal's.", "In this calculation it is a metal. Its spins are Cu 0.50 μB, with what they induce around them.", "The chief couplings in meV, each with the first atom's number of such neighbours: Cu–Cu 0.00 (4 at 3.76 Å), +2.32 (2 at 4.99 Å), +3.99 (4 at 6.25 Å), +0.05 (4 at 6.25 Å), +0.30 (4 at 7.30 Å), +0.01 (4 at 7.30 Å).", "All of one atom's couplings add up to: Cu +21.6 meV. The model fades them out between 7 and 14 Å, and each sum is of the faded ones, though the chief couplings are given whole.", "In the model this order is stable against every small turn, so no spiral, canting or other order lies lower.", "In a classical Monte Carlo (UppASD) it orders at 64 K, against 84 K in mean field. Moments this small change their size as they turn, which the model leaves out, so the temperatures may be wrong by a factor of two or more. The Curie–Weiss temperature is +84 K.", "Magnons, by UppASD's linear spin-wave theory without anisotropy: their band is 177 meV wide, and the stiffness D of ħω = Dq² is 405 meV Å², the geometric mean of three principal values that run from 250 to 1000. That is an exchange stiffness A of 1.1 pJ/m. The higher magnons would be broadened by the electrons' spin flips. The model holds these small moments at a fixed size, so its magnons may be far off.", "The remaining notes are on the crystal's structure and ground state.", "The ground state's Fermi level lies about 0.2 eV above a gap of about 0.5 eV, with 1 electron between them for every 11 atoms, and about 0.3 eV below a gap of about 0.7 eV, with 1 hole between them for every 11 atoms."]}, "run_times": {"this_property": ["r²SCAN single point (11 atoms, 5×5×5 k-mesh, spin-polarised, light settings): 20 s on 4 vCPUs (Intel Xeon).", "r²SCAN single point with exchange couplings (11 atoms, 600 k-points, spin-polarised): 14 min on 16 vCPUs (Intel Xeon).", "UppASD, classical Heisenberg Monte Carlo temperature scan with the model's ground state and spin waves (2 spins and 160 couplings per cell, supercells of some thousands of spins): 31 s on 16 vCPUs (AMD EPYC).", "Together these used 4.0 vCPU-hours."]}}